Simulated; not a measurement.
{"step": "SiClF* → SiF* + Cl*", "face": "NbSi₂(10-12)", "about": "Part of a network of reactions for the thermal atomic layer deposition of NbSi2 on itself. The slab was cut from the crystal at rev-vdW-DF2's lattice (a = 4.810, c = 6.607 Å), and is 7.6 Å thick, with its lowest 52% of atoms held and Si outermost. In rev-vdW-DF2 it had the lowest surface energy, by only 1 to 3%, of 24 endings of 6 low-index faces that aren't polar, each in its smallest cell, at chemical potentials midway between those of the film's equilibria with its two neighbouring solids. In rev-vdW-DF2's tests of this slab with Cl, CO and an adatom, a finer k-mesh than the energies' moved an energy of adsorption by up to 0.006 eV (0.5%), a wider cell (where the site was the same) by 0.01 eV (1.0%), and more held layers by 0.03 eV (2.5%), where the percentages are of those energies' mean size.", "method": "Plane-wave PAW DFT in our DFT code. rev-vdW-DF2 made the structures and vibrations, from starts that learned potentials proposed, and r²SCAN+rVV10, optB88-vdW and RPBE are single points on those structures. optB88-vdW is close kin to rev-vdW-DF2, so their agreement shows little, and RPBE has no dispersion, so it binds large fragments too weakly. A star marks what is adsorbed. Each fragment is alone in its cell on a clean face, where a film that grows is crowded and rough. Energies are electronic, with no zero-point energy unless they say so. The slab is Nb27Si60, with its lowest 45 atoms held, in a cell of 1.53 nm² by 22.5 Å, with a dipole correction. Its k-mesh is 2×2 shifted for structures and 3×3 shifted for energies, which are extrapolated from a Gaussian smearing of 0.2 eV. Each energy had a search for lower electronic states. rev-vdW-DF2's also tested for a magnet, and the other methods have spin only where it found one. Wavenumbers are with the slab held still, so by the reduced mass the stretch of a bond to one of its atoms is too low, by up to about half where that atom is much the lighter. Reactants and products are each at their lowest found, and apart, from runs that aren't among those timed here. Atoms count as bonded within 1.22 times the sum of their covalent radii plus 0.1 Å, and hollows of different stacking aren't told apart.", "search": "The learned potential PET-MAD began 18 scans and 40 guesses with the bonds half made, and refined the lowest, which it also tried at 24 other places. Another learned potential climbed from 32 copies of the lowest tops. DFT tried 4 of the lowest paths, and a lower one may exist. Moves between sites and conformers are taken to be faster than the step. One calculator jumped between all these structures, which is the likely cause of any warning on its trajectory's energy.", "known_errors": ["Against 15 barriers of small molecules on Ru, Rh, Ir and NiAl, derived from measurements (three are those of functionals that match molecular beams, one of them RPBE), the mean absolute error was 0.41 eV (46% of the mean size) in rev-vdW-DF2, 0.50 (55%) in r²SCAN+rVV10, 0.35 (39%) in optB88-vdW and 0.16 (18%) in RPBE. On average rev-vdW-DF2 put the 7 from the gas 0.56 eV (77%) too low, the 5 splittings on the surface 0.29 eV (31%) too low and the 3 recombinations 0.28 eV (22%) too high. In rev-vdW-DF2, 29 differences between them of over 0.2 eV (0.87 on average) were 58% off, and 86% had the right sign. So rev-vdW-DF2 missed our pass mark (0.2 eV and 25%, with differences under 50% off and 85% right in sign). RPBE met it. Trends between faces are barely tested. No measured case had a halogen, a precursor or a large ligand, or was on Mo or a silicide.", "A random 162 steps were searched again on PET-MAD alone, about three times as hard and from another seed. In rev-vdW-DF2 its top was over 0.1 eV lower (about 14% of a typical barrier) in 24, and that much higher in 11. Only 10 of the lower ones were converged saddles that lead to the products, and those were at most 0.5 eV lower.", "As a test of the program alone, VASP made r²SCAN+rVV10 single points on the same structures for 1099 steps of smaller fragments without spin. Its barriers differed from our DFT code's by a mean 0.004 eV (0.6% of their mean size), and by at most 0.03."], "outcome": "The top is a saddle that was converged on DFT's forces, with a negative curvature along its mode. DFT relaxations from its two sides gave the structures before and after it. Those could stop at 0.05 eV/Å, so either may be a shelf and no true minimum.", "top_above_the_reactants_eV": {"rev-vdW-DF2": 0.2, "r²SCAN+rVV10": 0.27, "optB88-vdW": 0.3, "RPBE": 0.28, "range": "0.10 eV, 38% of their mean size (0.10 eV without RPBE)"}, "reaction_energy_eV": {"rev-vdW-DF2": -0.79, "r²SCAN+rVV10": -0.85, "optB88-vdW": -0.65, "RPBE": -0.62, "range": "0.23 eV, 32% of their mean size (0.20 eV without RPBE)", "signs": "agree"}, "rates": {"about": "By transition-state theory, at kT/h over the highest in free energy of the top and the two sides, with no tunnelling, diffusion or count of equivalent paths. Where two fragments meet, a constant is per site, and is to be multiplied by both coverages. The adsorbate's atoms vibrate harmonically on a rigid slab, with imaginary modes and those under 50 cm⁻¹ raised to that, which understates the entropy of what is loosely bound.", "°C": [200, 300, 400], "forward": {"rev-vdW-DF2_zero_point_change_to_the_top_eV": -0.02, "rev-vdW-DF2_prefactor_over_the_top_at_300_°C_per_s": "1.8e+12", "log10_rate_constant_per_s": {"rev-vdW-DF2": [10.3, 10.6, 10.9], "r²SCAN+rVV10": [9.5, 10.0, 10.4], "optB88-vdW": [9.2, 9.7, 10.1], "RPBE": [9.5, 10.0, 10.3], "range": [1.1, 0.9, 0.8], "range_without_RPBE": [1.1, 0.9, 0.8]}}, "backward": {"rev-vdW-DF2_zero_point_change_to_the_top_eV": -0.02, "rev-vdW-DF2_prefactor_over_the_top_at_300_°C_per_s": "8.4e+12", "log10_rate_constant_per_s": {"rev-vdW-DF2": [2.5, 4.3, 5.6], "r²SCAN+rVV10": [1.1, 3.2, 4.7], "optB88-vdW": [2.9, 4.7, 5.9], "RPBE": [3.5, 5.1, 6.3], "range": [2.4, 1.9, 1.6], "range_without_RPBE": [1.8, 1.5, 1.2]}}}, "in_rev-vdW-DF2": {"apart": {"SiClF*": "Si to 1 Nb and 1 Si", "Cl*": "Cl to 1 Nb and 1 Si", "SiF*": "Si to 2 Nb and 3 Si"}, "along_the_path": {"before": {"eV_against_the_top_on_the_structures_mesh": -0.05, "parting_Si2–Cl3_Å": 2.13, "bonded": "Si to 2 Nb and 2 Si"}, "top": {"eV_against_the_top_on_the_structures_mesh": 0.0, "parting_Si2–Cl3_Å": 2.38, "bonded": "Si to 2 Nb and 2 Si; Cl to 1 Si"}, "after": {"eV_against_the_top_on_the_structures_mesh": -0.93, "parting_Si2–Cl3_Å": 4.38, "bonded": "Si to 2 Nb and 3 Si; Cl to 1 Nb and 1 Si"}}, "at_the_top": {"bonds_to_the_slab_Å": {"Si2–Nb(s)": [2.6, 2.66], "Si2–Si(s)": [2.69, 2.87], "Cl3–Si(s)": [2.37]}, "own_bonds_Å": {"F1–Si2": 1.62, "Si2–Cl3": 2.38}, "bader_charge_e": -0.6, "bader_charges_e": {"F1": -0.86, "Si2": 0.93, "Cl3": -0.66}, "work_function_eV": {"clean": 4.98, "with_it": 5.14}, "d_band_centre_of_the_bonded_atoms_when_clean_eV": 0.62, "largest_move_of_a_slab_atom_Å": 0.08, "wavenumbers_cm-1": "47i 52 94 102 179 219 234 290 803", "structure_Å": "F1 0.00 0.00 2.38; Si2 0.87 0.27 1.04; Cl3 2.59 1.27 2.34; Nb(s) 0.75 1.78 -1.14; Nb(s) 2.16 -1.12 -0.75; Si(s) -1.58 0.68 -0.39; Si(s) 3.16 1.28 0.04"}}, "run_times": ["a search for a fragment's poses with the learned potential PET-MAD (90 atoms): 386 s on 16 vCPUs (AMD EPYC).", "a search for a step's saddles with the learned potential PET-MAD (90 atoms): 556 s on 16 vCPUs (AMD EPYC).", "rev-vdW-DF2 search for a saddle and its ends in our DFT code, with the learned potential PET-MAD choosing the steps, 2 runs (90 atoms): 477 to 822 s each on 16 vCPUs (AMD EPYC).", "rev-vdW-DF2 relaxation of a slab in our DFT code (87 atoms): 33 s on 16 vCPUs (AMD EPYC).", "rev-vdW-DF2 single point on a slab in our DFT code, with a search for lower electronic states, 3 runs (87 to 90 atoms): 16 to 281 s each on 16 vCPUs (AMD EPYC).", "r²SCAN+rVV10 single point on a slab in our DFT code, with a search for lower electronic states, 2 runs (87 to 90 atoms): 126 to 190 s each on 16 vCPUs (AMD EPYC).", "optB88-vdW single point on a slab in our DFT code, with a search for lower electronic states, 2 runs (87 to 90 atoms): 36 to 82 s each on 16 vCPUs (AMD EPYC).", "RPBE single point on a slab in our DFT code, with a search for lower electronic states, 2 runs (87 to 90 atoms): 31 to 48 s each on 16 vCPUs (AMD EPYC).", "searches for saddles and their ends with a learned potential, and not DFT (90 atoms): 23 s on one shared H100.", "rev-vdW-DF2 force constants of an adsorbate by finite differences in our DFT code (90 atoms): 213 s on 16 vCPUs (AMD EPYC)."]}